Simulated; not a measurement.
{"film": "amorphous In–Ga–Zn oxide (In:Ga:Zn = 5:1:6)", "defect": "one F in place of an O", "series": "F atoms in place of O in amorphous In–Ga–Zn oxide (In:Ga:Zn = 5:1:6), from site to site", "method": "Plane-wave PAW DFT in our DFT code, at the one k-point (¼, ¼, ¼) and at the film's own fixed lattice. r²SCAN found the structures, with the middle of a smooth cutoff at 330 eV in the searches and then at 540 eV. HSE06, DD-PBE0 and HISS are single points at those structures, at 510 eV. DD-PBE0 has 1/ε∞ = 0.256 of exact exchange, by the film's calculated ε∞, and HISS is a double range-separated hybrid. An even number of electrons was relaxed without spin, and then tested for a lower magnetic state in r²SCAN, but not in the hybrids. \"HSE06, relaxed\" is no single point, but has each structure converged again in HSE06. At each charge DFT relaxed starting structures about the site. Where a first round of those gave a form of the wanted sort, with an even number of electrons, a learned potential proposed more. The lowest form of that sort was taken, which needn't be the lowest in the cell. Where hops were searched, it then settled, step by step, into any lower minimum that it reaches with its charge kept, either over less than 0.2 eV or, if that minimum is no hop away, by a way no higher than its lowest hop. The film wasn't annealed about it. At +1 it's the ion F⁻ at the chosen O's site, or within 2.5 Å of it. At −1, r²SCAN searched for a form that traps two further electrons on metals, of which one lies within 4.2 Å of that site or of the ion. Where there is none, or the level (+1/−1) lies over the conduction edge, it's a shallow donor as far as this search shows, and any such trap is at most metastable. Its starts had the ion at or beside its site, so that form and level are for an ion that has had no time to diffuse away. Parting into a neutral vacancy and a distant ion is often lower, and is estimated apart, where both were calculated. That adds the vacancy's formation energy to that of the added ion that is its cell's lowest in r²SCAN, with no interaction or barrier. Charge 0 wasn't searched, since all three traps of one electron that we tested gave it to the band in a larger cell. A formation energy has the Fermi level at the same method's conduction edge, counts F from ½F₂ and O from ½O₂ at rest, and has Kumagai and Oba's correction for a charge's images. A level (q/q′) is the Fermi level at which those charges' lowest forms tie. Unless they say otherwise, levels are counted from the same method's conduction edge in the perfect cell, with its atoms at rest, so a positive one is in the band. The valence edge is that cell's highest filled level, and a level under it means that the holes would rather be in the band. Two charges' forms may lie at different places, and what is calculated from both then includes the energy of that move. The edges are from a 2×2×2 mesh through Γ. Electrons that spread over more than a quarter of the atoms are the band's, and give no value. Atoms' charges and spins, lengths and harmonic wavenumbers are r²SCAN's, the last with all but the defect's own atoms held. A free energy adds the ideal gases, those atoms' modes and an O₂'s spin states, less the chosen O's three modes for each O of the film that those atoms include or replace, and no other change in the film's vibrations or edges. To see whether the glass itself had relaxed, each of r²SCAN's forms was undone and relaxed, which can miss a gain. A form one hop away wasn't, and may include one. It's the end of a hop that was recorded, and others may end lower. In, Ga and Zn count as bonded to O, F or N within 2.65, 2.35 and 2.5 Å, and to Cl within 0.35 more. Two anions are bonded within 2.1 Å, or 2.3 with Cl. A metal's count of O leaves out an added O₂. Its bond to O is broken or made if it passes that length by 0.15 Å on both sides. Coordinates are in Å from the middle of the defect's anions, or from the O that has most of a lone hole, as are a form's distances to the chosen site and to other forms. The film's change leaves out any atom that is added or taken out, with its bonds.", "film's_making": "The film is modelled by 7 cubic, periodic and stoichiometric cells of 162 atoms, with no surface and no hydrogen of their own. A learned potential cooled each from a melt, at 10 K/ps from 1,900 to 700 K, at no pressure. 1 more of this film's cells was dropped for beginning to crystallise. r²SCAN relaxed the cells to zero pressure, though a cube keeps a shear stress of about 1 GPa, and aged them: it put a vacancy (neutral, and +2) or a proton at each O, or a hydride beside each metal atom, relaxed, undid that and relaxed again, and kept any form that was over 0.04 eV lower with no O–O or metal–metal bond. A wider search can still find lower ones. A sputtered or ALD film isn't made so, and its structure may differ.", "known_errors": "At 30 sites of ten such defects in three compositions, r²SCAN's search was repeated with up to twice the starts and other random shakes. Of their 55 forms, 51 kept their energy within 0.05 eV. The other four differed by 0.3 to 0.5 eV (20 to 35% of r²SCAN's mean gap), two each way, so a search can miss a lower form. The two that fell were among the five traps beside F or Cl, so the level (+1/−1) may well be too high, there by 0.15 eV. In cells four times as large, relaxed again in r²SCAN at the lower cutoff and with no new search, 55 formation energies moved by 0.13 eV, and 39 levels by 0.12 (root mean squares; both about 9% of that gap). Those of charged added O, of two holes and of two trapped electrons moved by up to 0.5. At the same structures, 16 r²SCAN levels differed in VASP by 0.04 eV, and 47 formation energies by 0.08 (root mean squares; 3 and 6% of that gap). From each method's conduction edge, 27 two-electron levels of added O, and of N, F or Cl in an O's place, lay on average 0.60 eV higher in r²SCAN than in the RPA with G₀W₀'s edge, and 0.42 higher in HSE06 (20 and 14% of G₀W₀'s gap). DD-PBE0's and HISS's differed from the RPA's by 2 and 4% of it (root mean squares).", "lab_check": "No energy or level of this defect in an amorphous film was compared with a measurement, so those and their trends with composition are unchecked. In crystals, the enthalpies of making ZnF₂ and GaF₃ from their metals' oxides and F₂, with O₂ given off, were compared with measured ones, at 298 K and with r²SCAN's harmonic modes. HSE06's were 2.5% off (0.05 eV for each F; a root mean square), within our bar of 0.2 eV, r²SCAN's and DD-PBE0's 3%, and HISS's 6%. In crystalline In₂O₃ and ZnO, r²SCAN's search found no form that traps further electrons. That agrees with measured films of In₂O₃ and (Mg,Zn)O, in which F is a shallow donor, though most of their F gives no carrier. HSE06's gap of amorphous InGaZnO₄ is 21% under measured ones, and DD-PBE0's and HISS's are 8 to 9% over.", "cell": {"atoms": "In30 Ga6 Zn36 O90", "side_Å": 12.66, "film's_density_g/cm³": 6.14}, "site": "cell 1, site 137 (InZn3), an O that was chosen at random, apart from its cell's others", "that_O_in_the_perfect_film": {"its_metals_(and_how_many_O_each_has)": "Zn at 1.94 Å (5 O), Zn at 1.97 Å (4 O), Zn at 2.03 Å (5 O), In at 2.10 Å (6 O)", "Bader_charge_e": -1.29, "electron's_potential_energy_over_the_mean_at_O_eV": 0.37, "atoms_within_3.5_Å_of_it_xyz": "O 0.00 0.00 0.00; Zn 1.28 1.14 0.91; Zn 1.27 -1.50 0.12; Zn -1.57 0.24 1.27; In -0.51 0.81 -1.87; O 2.02 -0.51 1.74; O -2.44 0.83 -0.87; O -0.56 -1.29 -2.43; O -0.31 1.04 2.60; O 0.21 -3.18 0.16; O 2.45 -1.53 -1.46; O 0.38 2.76 -1.70; O 2.85 1.54 -0.47; O -2.73 -1.35 1.30; O 1.10 3.02 1.33"}, "cell's_gap_eV": {"r²SCAN": 1.02, "HSE06": 2.11, "DD-PBE0": 2.85, "HISS": 3.02, "HSE06, relaxed": 2.17}, "calculated_static_permittivity_in_the_correction": 13.6, "charges": [{"charge": "+1", "starting_structures": "23", "it_is": "a fluoride ion", "its_anions": [{"atom": "F", "its_metals_(and_how_many_O_each_has)": "Zn at 2.00 Å (4 O), In at 2.19 Å (5 O), Zn at 2.19 Å (4 O), Zn at 2.46 Å (4 O)", "Bader_charge_e": -0.8}], "from_the_chosen_site_Å": 0.23, "film's_change": {"furthest_move": "Zn by 0.42 Å", "bonds_made": "1 Zn–O"}, "atoms_within_3.5_Å_xyz": "F 0.00 0.00 0.00; Zn 1.17 1.25 1.04; In -0.69 0.93 -1.85; Zn 1.40 -1.65 0.36; Zn -1.94 0.38 1.47; O 1.82 -0.38 1.86; O -2.45 0.87 -0.58; O -0.77 -1.17 -2.30; O -0.52 1.11 2.58; O 2.31 -1.44 -1.34; O 0.02 -3.08 0.25; O 2.65 1.63 -0.36; O 0.18 2.84 -1.59; O 1.12 0.72 -3.08; Zn 1.17 -1.26 -2.99; O -2.92 -1.27 1.40", "its_own_atoms'_wavenumbers_cm⁻¹": [416, 271, 196], "formation_energy_eV": {"r²SCAN": -1.73, "HSE06": -1.54, "DD-PBE0": -1.22, "HISS": -1.19, "HSE06, relaxed": -1.49}, "of_which_the_images'_correction_in_r²SCAN_eV": 0.11, "to_add_for_a_free_energy_eV": {"against": "1 bar of F₂ and 0.2 bar of O₂", "100 °C": -0.07, "250 °C": -0.1, "400 °C": -0.13}}, {"charge": "−1", "starting_structures": "32, of which 32 shared their charge with a band, or had no bond to hold it", "no_form": "r²SCAN found none here, and the hybrids weren't tried."}], "levels_from_the_conduction_edge_eV": "None was found: in r²SCAN no form kept further electrons at the defect, so there it's probably a shallow donor.", "formation_energy_of_this_site's_bare_vacancy,_before_any_settling_elsewhere,_by_charge_eV": {"+2": {"r²SCAN": 2.5, "HSE06": 2.72, "DD-PBE0": 3.4, "HISS": 3.87, "HSE06, relaxed": 2.8}, "0": {"r²SCAN": 3.58, "HSE06": 3.37, "DD-PBE0": 3.4, "HISS": 3.78, "HSE06, relaxed": 3.36}}, "energy_of_filling_it_from_½F₂,_with_electrons_at_the_conduction_edge_eV": {"from charge 0 to +1": {"r²SCAN": -5.3, "HSE06": -4.91, "DD-PBE0": -4.62, "HISS": -4.97, "HSE06, relaxed": -4.85}, "from charge +2 to +1": {"r²SCAN": -4.22, "HSE06": -4.26, "DD-PBE0": -4.62, "HISS": -5.06, "HSE06, relaxed": -4.29}}, "if_it_parts_into_that_vacancy_and_a_distant_ion": {"added_ions_compared_in_this_cell": 2, "formation_energy_of_the_lowest_at_−1_eV": {"r²SCAN": -2.82, "HSE06": -2.79, "DD-PBE0": -3.14, "HISS": -3.51, "HSE06, relaxed": -2.81}, "its_sum_with_the_neutral_vacancy's_eV": {"r²SCAN": 0.76, "HSE06": 0.58, "DD-PBE0": 0.26, "HISS": 0.28, "HSE06, relaxed": 0.55}, "level_(+1/−1)_with_that_sum,_from_the_conduction_edge_eV": {"r²SCAN": 1.24, "HSE06": 1.06, "DD-PBE0": 0.74, "HISS": 0.73, "HSE06, relaxed": 1.02}, "note": "The bare vacancy is shallow in r²SCAN, so the band may take its electrons."}, "note_on_the_runs": "A run of rough relaxations has up to four, with the time of all and the steps of the longest.", "run_times": ["rough r²SCAN relaxations of a search, in our DFT code, 17 runs (162 atoms): 172 to 2,345 s each on 4 vCPUs (AMD EPYC, Intel Xeon).", "relaxations with a learned potential, and not DFT (162 atoms): 6 s on one shared H100.", "r²SCAN relaxation and single point, in our DFT code (162 atoms): 353 s on 8 vCPUs (Intel Xeon).", "single points in HSE06, DD-PBE0, HISS, with the search for lower states, in our DFT code (162 atoms): 37 s on one H100.", "HSE06 relaxation and single point, in our DFT code (162 atoms): 21 s on one H100.", "r²SCAN force constants by finite differences, in our DFT code, 2 runs (162 atoms): 251 to 375 s each on 8 vCPUs (AMD EPYC, Intel Xeon).", "the molecule F₂ in each method, with its modes, in our DFT code (2 atoms): 209 s on 8 vCPUs (AMD EPYC 9755).", "the molecule O₂ in each method, in our DFT code (2 atoms): 66 s on one H200.", "rough r²SCAN relaxations of a search, in our DFT code (162 atoms): 39 s on 8 vCPUs (AMD EPYC).", "r²SCAN relaxation and single point, in our DFT code (162 atoms): 11 s on one H100.", "single points in HSE06, DD-PBE0, HISS, with the search for lower states, in our DFT code (162 atoms): 40 s on one H200.", "HSE06 relaxation and single point, in our DFT code (162 atoms): 21 s on one H200.", "single points in r²SCAN, HSE06, DD-PBE0, HISS, with the search for lower states, in our DFT code (162 atoms): 117 s on one H200.", "single points in HSE06, with the search for lower states, in our DFT code (162 atoms): 35 s on one H200."]}